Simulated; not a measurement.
{"formula": "Ag4HgGe2S7", "space_group": "Cc", "property": "elastic stiffness", "method": {"name": "r²SCAN, from the stresses under strains of about 1% with the atoms relaxed, at 0 K", "program": "dft", "known_error": "In our tests of r²SCAN on semiconductors and insulators without moments, the bulk modulus was typically 6% from the measured one (167 crystals), and the shear modulus 4%, mostly too high (57)."}, "notes": ["The constants are the independent ones, in Voigt's notation, with x along a and y in the plane of a and b.", "The first three moduli are a polycrystal's, as Hill's means of Reuss's and Voigt's bounds, and they give the sound speeds and the Debye temperature. The hydrostatic bulk modulus is a single crystal's, in the limit of zero pressure. The minimum conductivity is Cahill's estimate of what vibrations alone would carry in the same solid fully disordered, at high temperature, and isn't the crystal's.", "An elastically stable crystal can still have unstable vibrations.", "The values leave out spin–orbit coupling.", "The remaining notes are on the crystal's structure and ground state.", "r²SCAN puts Cu's and Ag's filled d levels too high, so such a compound's gap is typically 0.6 to 1.1 eV too narrow, and can close."], "structure": {"cell": {"a": 17.629, "b": 6.817, "c": 10.583, "beta": 92.8}, "sites": [["Ag", "4a", 0, 0.1066, 0], ["Ag", "4a", 0.0642, 0.2809, 0.3643], ["Ag", "4a", 0.2145, 0.3138, 0.0712], ["Ag", "4a", 0.2776, 0.1709, 0.4553], ["Hg", "4a", 0.4294, 0.1649, 0.1864], ["Ge", "4a", 0.1387, 0.1788, 0.7115], ["Ge", "4a", 0.3488, 0.3293, 0.784], ["S", "4a", 0.0497, 0.3298, 0.8213], ["S", "4a", 0.1075, 0.1257, 0.168], ["S", "4a", 0.1639, 0.3381, 0.5398], ["S", "4a", 0.244, 0.1703, 0.8551], ["S", "4a", 0.3147, 0.3592, 0.2517], ["S", "4a", 0.3903, 0.1852, 0.6119], ["S", "4a", 0.4342, 0.2882, 0.9416]], "relaxed_in": "r²SCAN", "starting_structure": "a calculated one from the Materials Project"}, "values": {"bulk_modulus_GPa": 51.4, "shear_modulus_GPa": 14.4, "young_modulus_GPa": 39.4, "poisson_ratio": 0.37, "elastically_stable": true, "elastic_constants_GPa": {"C11": 79.7, "C12": 40.0, "C13": 48.1, "C22": 61.7, "C23": 39.7, "C33": 76.1, "C44": 14.1, "C55": 17.3, "C66": 11.8, "C15": 7.1, "C25": 1.3, "C35": 5.8, "C46": 0.3}, "density_g_per_cm3": 5.24, "hydrostatic_bulk_modulus_GPa": 50.2, "bulk_modulus_bounds_GPa": [50.2, 52.6], "shear_modulus_bounds_GPa": [14.1, 14.6], "universal_anisotropy_index": 0.23, "bulk_over_shear_modulus": 3.58, "young_moduli_along_x_y_z_GPa": [42.9, 36.0, 40.9], "linear_compressibilities_along_x_y_z_per_TPa": [4.84, 9.72, 5.36], "longitudinal_sound_speed_km_per_s": 3.67, "transverse_sound_speed_km_per_s": 1.66, "mean_sound_speed_km_per_s": 1.87, "debye_temperature_K": 196, "minimum_lattice_thermal_conductivity_W_per_m_K": 0.48}, "measured": ["Measured: density 5.321 g/cm³ (monoclinic, calculated from X-ray cell).", "Measured: density 5.321 g/cm³ (monoclinic, X-ray density)."], "ground_state": {"method": "r²SCAN", "program": "dft", "energy_above_hull_meV_per_atom": 3, "magnetic_order": "none"}, "run_times": {"this_property": ["r²SCAN relaxation in a fixed cell for the elastic constants, 9 runs (28 atoms, 80 k-points): from 95 s (4 steps) to 15 min (10 steps) on 16 vCPUs (AMD EPYC), summing to 76 min.", "r²SCAN single point for the elastic constants (28 atoms, 80 k-points): 25 s on 16 vCPUs (AMD EPYC).", "Together these used 20 vCPU-hours."]}}